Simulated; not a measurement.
{"film": "porous organosilicate glass (SiCOH) with two methyl groups to three Si", "guest": "Sb", "method": "Plane-wave PAW DFT in our DFT code, at Γ, in fixed periodic cells with one added atom of the guest. Many starts were proposed by a learned potential, and r²SCAN found every structure here, with a cutoff of 330 eV, coarse grids and a held total spin. Energies are single points at those structures, with a free spin and the program's search for lower electronic states, in r²SCAN, r²SCAN+rVV10 and PBEsol at 570 eV, and in HSE06 and DD-PBE0 at 510 eV. (The cutoffs are smooth, and the program's warnings quote their upper ends, 10% higher.) Another method may prefer another site, spin or path than r²SCAN's. DD-PBE0 is PBE0 with 1/ε∞ of exact exchange, here 0.54. A full shell with a wide gap was tested for a magnetic state only in r²SCAN. There is no spin–orbit coupling, and no thermal or zero-point term. A cell's highest filled and lowest empty Kohn–Sham levels are given where they lie at the guest, shifted for its images, which can put them outside the gap.", "cells": "The film is modelled by 5 periodic cells, with no surface, which were chosen from 12 for a low energy and a wide gap. Each was built from chosen groups, with no dangling bond, by Wooten, Winer and Weaire's bond switching on our own rough springs, at a chosen 1.12 g/cm³ and around a pore about 1 nm wide, so its chemistry is assumed, and a deposited film has more defects. The learned potential PET-MAD-S 1.6 then relaxed each, with or without a brief anneal, and kept whichever of 50 or more local disturbances lowered it, and r²SCAN+rVV10 relaxed it to zero stress. This record uses 3 of them.", "check_against_measurements": "We found no measured energy of solution or charge level to check these against. Ten ions' bonds in silica, two silicate glasses and As₂Se₃ were a mean of 3.7% from those in X-ray absorption, and mostly too long, which missed our mark of 3%. The measured ions have compensating charges nearby, which these lack, and six are in a glass of another composition.", "known_errors": "Cells scatter by a median 0.14 eV, and in 10 trials another seed's first search moved the stablest energy by a mean of 0.15 eV (each about 6% of a typical one), and at worst by 0.65 eV. In cells four times as large, 9 energies at charge +1 moved by a mean of 0.02 eV (about 1%), 16 at +2 by 0.10 eV (2%), and 10 at higher charges by 0.25 eV (5%), and at worst by 0.53 eV. About a tenth of charged sites have a potential that is centred away from the guest, and can be further off. VASP's r²SCAN, at the same structures, differed from 21 energies of solution by a mean of 0.04 eV (1.5%). A search twice as hard found a site over 0.1 eV lower for 16 of 81 charges, and ended that much higher for 3. Real films have rarer and deeper sites, and other defects, than a few small cells do, and their density may differ.", "film_alone": {"atoms_in_a_cell": {"Si": 27, "C": 18, "O": 45, "H": 54}, "density_g_per_cm3": 1.29, "r²SCAN_permittivity_at_Γ_as_a_median_of_three_cells": {"static": 2.59, "optical": 1.85}, "gap_at_Γ_eV": {"r²SCAN": 6.39, "r²SCAN+rVV10": 6.26, "PBEsol": 5.65, "HSE06": 7.02, "DD-PBE0": 10.24}}, "definitions": "An energy of solution is that of moving one atom from its own crystal (rhombohedral Sb, relaxed in each semilocal method on a dense mesh), or from the vacuum, to the lowest site found in a cell. Any electrons go to or from the middle of that method's gap. A real contact sets another Fermi level, and each eV higher adds the charge × 1 eV, so a negative energy needn't mean that the metal dissolves. A charge is the whole cell's, and needn't be the guest's oxidation state. Its images are corrected by Kumagai and Oba's scheme. Charges from −1 to +2 were tried. A learned potential relaxed over 100 starts in a cell, in its voids and its bonds, and at each charge r²SCAN relaxed the lowest few and some others. The guest replaces no atom, so a slow reaction with the film could end lower. A charge has values only if r²SCAN leaves no loose electron, hole or spin in the film in at least half of the cells, though the film's own bonds may take up or give a pair of electrons. A level under 0 or over the gap lies in a band. Two of the film's atoms count as bonded up to 0.33 Å over their covalent radii's sum, unless both are Si, Ge, B or P and they share two or more N, O or C neighbours. A bond is listed as broken or made only if their distance also changes by over 0.5 Å, and a metal's contacts with metals, Si or Ge aren't listed.", "stablest_charge_at_mid-gap": {"r²SCAN": "0", "r²SCAN+rVV10": "0", "PBEsol": "0", "HSE06": "0", "DD-PBE0": "0"}, "its_mean_energy_of_solution_eV": {"from_its_crystal": {"r²SCAN": 2.05, "r²SCAN+rVV10": 2.07, "PBEsol": 2.3}, "from_the_free_atom": {"r²SCAN": -0.49, "r²SCAN+rVV10": -0.72, "PBEsol": -0.8, "HSE06": -0.36, "DD-PBE0": -0.19}}, "references'_moments_μB": {"the_free_atom": 3.0}, "mean_charge_levels_over_the_valence_edge_eV": {"r²SCAN": {"+2/+1": 0.29, "+1/0": 2.34, "0/−1": 4.78}, "r²SCAN+rVV10": {"+2/+1": 0.32, "+1/0": 2.38, "0/−1": 4.75}, "PBEsol": {"+2/+1": 0.04, "+1/0": 2.3, "0/−1": 4.23}, "HSE06": {"+2/+1": 0.96, "+1/0": 3.06, "0/−1": 5.49}, "DD-PBE0": {"+2/+1": 3.0, "+1/0": 5.11, "0/−1": 7.71}}, "methods_agree_on": {"the_stablest_charge": true, "the_sign_from_its_crystal": true, "the_sign_from_the_free_atom": true}, "by_charge": {"−1": {"mean_from_its_crystal_eV": {"r²SCAN": 3.64, "r²SCAN+rVV10": 3.7, "PBEsol": 3.71}, "mean_from_the_free_atom_eV": {"r²SCAN": 1.1, "r²SCAN+rVV10": 0.91, "PBEsol": 0.61, "HSE06": 1.62, "DD-PBE0": 2.39}, "r²SCAN_lowest_sites": {"cell 1": {"from_its_crystal_eV": 3.65, "charge_correction_in_that_eV": 0.57, "film's_bonds_changed": {"broken": {"Si–C": 1}}, "neighbours_Å": "C 2.22, Si 2.49", "guest's_Bader_charge_e": -0.14, "cell's_moment_μB": 0, "highest_filled_level": {"over_the_film's_valence_edge_eV": 5.68, "share_on_the_guest": 0.62}, "atoms_within_3.6_Å_of_the_guest_xyz": "C 1.21 -0.33 1.83; Si -2.08 -0.57 1.25; H 2.15 0.21 1.69; H 0.71 0.08 2.71; H 1.43 -1.38 1.99; H -1.69 -1.39 -1.97; H 0.93 2.48 2.13; O -2.30 0.37 2.61; H -0.60 -3.47 -0.26; O -3.49 -0.42 0.39"}, "cell 2": {"from_its_crystal_eV": 3.59, "charge_correction_in_that_eV": 0.57, "film's_bonds_changed": {"broken": {"Si–C": 1}}, "neighbours_Å": "C 2.21, Si 2.48", "guest's_Bader_charge_e": -0.16, "cell's_moment_μB": 0, "highest_filled_level": {"over_the_film's_valence_edge_eV": 5.65, "share_on_the_guest": 0.6}, "atoms_within_3.6_Å_of_the_guest_xyz": "C -2.12 0.07 -0.65; Si -0.66 0.17 2.39; H -2.12 0.29 -1.71; H -2.60 -0.89 -0.48; H -2.66 0.86 -0.14; H 0.61 -3.12 0.00; H 2.62 -1.47 1.36; H 2.78 1.28 1.42; H -1.76 -2.72 1.04; O 0.63 -0.14 3.36; O -1.22 1.65 2.91; O -1.88 -0.81 2.93"}, "cell 3": {"from_its_crystal_eV": 3.68, "charge_correction_in_that_eV": 0.55, "film's_bonds_changed": {"broken": {"Si–C": 1}}, "neighbours_Å": "C 2.21, Si 2.49", "guest's_Bader_charge_e": -0.1, "cell's_moment_μB": 0, "highest_filled_level": {"over_the_film's_valence_edge_eV": 5.66, "share_on_the_guest": 0.57}, "atoms_within_3.6_Å_of_the_guest_xyz": "C 0.97 -0.19 -1.98; Si 2.08 0.67 1.19; H 0.17 -0.14 -2.73; H 1.66 0.63 -2.15; H 1.48 -1.15 -2.09; H 1.51 -2.67 0.18; H -1.17 2.80 0.51; H -0.42 -2.70 1.97; H -0.35 -3.05 -1.44; O 1.72 1.21 2.71; O 2.99 1.89 0.48"}}}, "0": {"mean_from_its_crystal_eV": {"r²SCAN": 2.05, "r²SCAN+rVV10": 2.07, "PBEsol": 2.3}, "mean_from_the_free_atom_eV": {"r²SCAN": -0.49, "r²SCAN+rVV10": -0.72, "PBEsol": -0.8, "HSE06": -0.36, "DD-PBE0": -0.19}, "r²SCAN_lowest_sites": {"cell 1": {"from_its_crystal_eV": 2.06, "film's_bonds_changed": {"broken": {"C–H": 1}}, "neighbours_Å": "H 1.72, C 2.17", "guest's_Bader_charge_e": 0.69, "cell's_moment_μB": 1.0, "guest's_Hirshfeld_moment_μB": 0.84, "highest_filled_level": {"over_the_film's_valence_edge_eV": 2.41, "share_on_the_guest": 0.69}, "lowest_empty_level": {"over_the_film's_valence_edge_eV": 4.29, "share_on_the_guest": 0.66}, "atoms_within_3.6_Å_of_the_guest_xyz": "H 0.86 1.48 0.05; C 1.08 -0.71 -1.75; H 0.92 -1.79 -1.81; H 2.15 -0.55 -1.56; Si 0.61 0.11 -3.32; H 0.50 -3.21 1.11"}, "cell 2": {"from_its_crystal_eV": 2.04, "film's_bonds_changed": {"broken": {"Si–C": 1}}, "neighbours_Å": "C 2.17, Si 2.57", "guest's_Bader_charge_e": 0.32, "cell's_moment_μB": 1.0, "guest's_Hirshfeld_moment_μB": 0.81, "highest_filled_level": {"over_the_film's_valence_edge_eV": 2.19, "share_on_the_guest": 0.7}, "lowest_empty_level": {"over_the_film's_valence_edge_eV": 3.98, "share_on_the_guest": 0.65}, "atoms_within_3.6_Å_of_the_guest_xyz": "C -2.10 -0.13 -0.54; Si -0.54 0.08 2.51; H -2.19 -0.08 -1.62; H -2.50 -1.08 -0.18; H -2.64 0.70 -0.09; H 0.65 -3.25 0.12; O 0.77 -0.38 3.34; O -0.95 1.58 2.98; O -1.79 -0.89 2.89; H 2.82 -1.59 1.44; H 3.06 1.14 1.40; H -1.68 -2.89 1.23"}, "cell 3": {"from_its_crystal_eV": 2.07, "film's_bonds_changed": {"broken": {"Si–C": 1}}, "neighbours_Å": "C 2.18, Si 2.58", "guest's_Bader_charge_e": 0.37, "cell's_moment_μB": 1.0, "guest's_Hirshfeld_moment_μB": 0.82, "highest_filled_level": {"over_the_film's_valence_edge_eV": 2.39, "share_on_the_guest": 0.74}, "lowest_empty_level": {"over_the_film's_valence_edge_eV": 4.22, "share_on_the_guest": 0.69}, "atoms_within_3.6_Å_of_the_guest_xyz": "C -1.93 0.28 -0.99; Si -0.12 -2.57 -0.24; H -2.15 1.35 -1.02; H -1.88 -0.12 -2.00; H -2.71 -0.24 -0.44; O -1.39 -2.99 -1.15; O -0.32 -3.33 1.18; O 1.21 -3.20 -0.94; H -2.65 0.08 2.38; O 0.76 -1.78 3.01"}}}, "+1": {"mean_from_its_crystal_eV": {"r²SCAN": 2.91, "r²SCAN+rVV10": 2.82, "PBEsol": 2.82}, "mean_from_the_free_atom_eV": {"r²SCAN": 0.37, "r²SCAN+rVV10": 0.03, "PBEsol": -0.28, "HSE06": 0.09, "DD-PBE0": -0.19}, "r²SCAN_lowest_sites": {"cell 1": {"from_its_crystal_eV": 2.72, "charge_correction_in_that_eV": 0.48, "film's_bonds_changed": {"broken": {"C–H": 1}}, "neighbours_Å": "H 1.70, C 2.16, O 2.47, O 2.49", "guest's_Bader_charge_e": 1.37, "cell's_moment_μB": 0, "highest_filled_level": {"over_the_film's_valence_edge_eV": -0.75, "share_on_the_guest": 0.41}, "lowest_empty_level": {"over_the_film's_valence_edge_eV": 3.49, "share_on_the_guest": 0.5}, "atoms_within_3.6_Å_of_the_guest_xyz": "H 0.90 -1.41 0.30; C -0.18 -0.60 -2.07; O 2.03 0.68 -1.23; O -1.92 -1.26 0.97; H -0.87 0.04 -2.60; H -0.49 -1.64 -2.15; Si 1.59 -0.30 -2.51; O -0.09 -1.18 2.78; Si -1.62 -1.66 2.59; H -3.27 0.80 -0.96"}, "cell 2": {"from_its_crystal_eV": 3.02, "charge_correction_in_that_eV": 0.51, "film's_bonds_changed": {"broken": {"C–H": 1}}, "neighbours_Å": "H 1.71, O 2.17, C 2.17", "guest's_Bader_charge_e": 1.41, "cell's_moment_μB": 0, "highest_filled_level": {"over_the_film's_valence_edge_eV": -1.0, "share_on_the_guest": 0.35}, "lowest_empty_level": {"over_the_film's_valence_edge_eV": 2.77, "share_on_the_guest": 0.54}, "atoms_within_3.6_Å_of_the_guest_xyz": "H -0.69 -0.99 1.22; O 1.97 -0.40 0.83; C 0.77 -1.70 -1.12; H 0.83 -1.47 -2.18; H 0.19 -2.60 -0.95; Si 2.40 -1.68 -0.24; O -2.87 1.78 0.14; O -1.16 2.52 1.96; Si 2.75 0.42 2.09"}, "cell 3": {"from_its_crystal_eV": 2.99, "charge_correction_in_that_eV": 0.51, "film's_bonds_changed": {"broken": {"C–H": 1}}, "neighbours_Å": "H 1.72, C 2.14, O 2.18", "guest's_Bader_charge_e": 1.39, "cell's_moment_μB": 0, "highest_filled_level": {"over_the_film's_valence_edge_eV": -0.98, "share_on_the_guest": 0.38}, "lowest_empty_level": {"over_the_film's_valence_edge_eV": 2.93, "share_on_the_guest": 0.55}, "atoms_within_3.6_Å_of_the_guest_xyz": "H -1.62 -0.29 -0.50; C -0.19 -1.25 1.73; O 0.54 -1.76 -1.16; H 0.82 -1.61 1.95; H -0.49 -0.60 2.56; O 2.70 -0.97 -0.13; Si 2.23 -1.76 -1.46; Si -1.45 -2.59 1.49; Si -0.67 -2.96 -1.46; O -1.26 -3.25 0.01"}}}, "+2": {"mean_from_its_crystal_eV": {"r²SCAN": 5.81, "r²SCAN+rVV10": 5.63, "PBEsol": 5.61}, "mean_from_the_free_atom_eV": {"r²SCAN": 3.27, "r²SCAN+rVV10": 2.84, "PBEsol": 2.51, "HSE06": 2.64, "DD-PBE0": 1.93}, "r²SCAN_lowest_sites": {"cell 1": {"from_its_crystal_eV": 5.73, "charge_correction_in_that_eV": 2.01, "film's_bonds_changed": "none", "neighbours_Å": "O 2.16, O 2.18", "guest's_Bader_charge_e": 1.45, "cell's_moment_μB": 1.0, "guest's_Hirshfeld_moment_μB": 0.78, "highest_filled_level": {"over_the_film's_valence_edge_eV": -1.51, "share_on_the_guest": 0.68}, "lowest_empty_level": {"over_the_film's_valence_edge_eV": 0.38, "share_on_the_guest": 0.69}, "atoms_within_3.6_Å_of_the_guest_xyz": "O 0.42 2.10 -0.28; O -0.15 0.57 2.10; O 0.12 -1.88 1.94; O 1.77 0.83 -1.91; Si 0.60 -0.72 2.97; O -1.63 2.48 1.24; Si 1.78 2.33 -1.32; O 0.56 -1.11 -3.00; Si -1.59 1.46 2.51; H 2.54 -2.05 -0.85; Si -0.43 3.32 0.55; H 2.80 -0.38 1.93; Si 2.08 -0.56 -2.76; H -3.13 -0.23 1.63"}, "cell 2": {"from_its_crystal_eV": 5.79, "charge_correction_in_that_eV": 1.88, "film's_bonds_changed": {"broken": {"Si–C": 1}, "made": {"Si–O": 1}}, "neighbours_Å": "C 2.14, O 2.25", "guest's_Bader_charge_e": 1.09, "cell's_moment_μB": 1.0, "guest's_Hirshfeld_moment_μB": 0.79, "highest_filled_level": {"over_the_film's_valence_edge_eV": -0.6, "share_on_the_guest": 0.69}, "lowest_empty_level": {"over_the_film's_valence_edge_eV": 1.3, "share_on_the_guest": 0.68}, "atoms_within_3.6_Å_of_the_guest_xyz": "C 0.99 0.69 -1.76; O -1.47 1.70 -0.08; H 1.35 -0.19 -2.30; H 0.29 1.24 -2.39; H 1.84 1.33 -1.50; O 2.99 -0.70 0.41; O 0.12 2.64 1.72; Si -0.82 3.14 0.51; Si -2.94 1.38 -0.89; O -3.39 -0.02 -0.22; H -1.89 -1.96 -2.22; H -1.95 0.44 -2.95"}, "cell 3": {"from_its_crystal_eV": 5.91, "charge_correction_in_that_eV": 1.8, "film's_bonds_changed": {"broken": {"Si–C": 1}, "made": {"Si–O": 1}}, "neighbours_Å": "C 2.13, O 2.24", "guest's_Bader_charge_e": 1.06, "cell's_moment_μB": 1.0, "guest's_Hirshfeld_moment_μB": 0.78, "highest_filled_level": {"over_the_film's_valence_edge_eV": -0.69, "share_on_the_guest": 0.66}, "lowest_empty_level": {"over_the_film's_valence_edge_eV": 1.19, "share_on_the_guest": 0.64}, "atoms_within_3.6_Å_of_the_guest_xyz": "C -0.12 -1.47 1.54; O 1.33 1.23 1.32; H -0.80 -2.26 1.21; H 0.86 -1.90 1.72; H -0.50 -1.02 2.46; H -1.48 -1.90 -1.55; H -2.63 -1.25 -0.32; H 2.23 1.09 -1.97; H -1.53 2.69 0.76; C -2.49 -1.51 -1.37; H -1.64 1.78 2.29; H -2.63 -0.62 -1.99; Si 0.64 2.68 1.96; C -1.18 2.64 1.79; Si 2.92 0.75 1.67; O 3.44 -0.10 0.39"}}}}, "run_times": ["the guest's starting places, by geometry alone, 3 runs: 20 to 28 s each on 4 vCPUs (Intel Xeon).", "relaxations with a learned potential, and not DFT, 24 runs (145 atoms): 6 to 37 s each on one shared H100.", "relaxations at each charge, in r²SCAN at the searches' cutoff, in our DFT code, 3 runs (145 atoms): 4,084 to 5,317 s each on 8 vCPUs (AMD EPYC).", "single points in r²SCAN, then r²SCAN+rVV10, then PBEsol, with the search for lower states, in our DFT code, 15 runs (144 to 145 atoms): 53 to 588 s each on 8 vCPUs (AMD EPYC, Intel Xeon).", "single points in HSE06, then DD-PBE0, with the search for lower states, in our DFT code, 3 runs (144 atoms): 16 to 21 s each on one H200.", "single points in HSE06, then DD-PBE0, with the search for lower states, in our DFT code, 12 runs (145 atoms): 26 to 43 s each on one H100.", "relaxations of the film with the guest taken out, in r²SCAN at the searches' cutoff, in our DFT code, 3 runs (144 atoms): 495 to 699 s each on 4 vCPUs (AMD EPYC, AMD EPYC 9755).", "single points in r²SCAN, with the search for lower states, in our DFT code, 2 runs (144 atoms): 129 to 154 s each on 8 vCPUs (AMD EPYC, Intel Xeon).", "the free atom in r²SCAN, in our DFT code (1 atoms): 38 s on 8 vCPUs (AMD EPYC).", "the free atom in r²SCAN+rVV10, in our DFT code (1 atoms): 64 s on 8 vCPUs (AMD EPYC).", "the free atom in PBEsol, in our DFT code (1 atoms): 25 s on 8 vCPUs (AMD EPYC).", "the free atom in HSE06, in our DFT code (1 atoms): 30 s on 8 vCPUs (AMD EPYC).", "the free atom in DD-PBE0, in our DFT code (1 atoms): 62 s on 8 vCPUs (Intel Xeon).", "the guest's own crystal, relaxed in r²SCAN, in our DFT code (2 atoms): 23 s on 8 vCPUs (AMD EPYC).", "the guest's own crystal, relaxed in r²SCAN+rVV10, in our DFT code (2 atoms): 21 s on 8 vCPUs (AMD EPYC).", "the guest's own crystal, relaxed in PBEsol, in our DFT code (2 atoms): 15 s on 8 vCPUs (AMD EPYC)."]}